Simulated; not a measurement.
{"material": "amorphous Nb₀.₉Hf₀.₁O₂.₁N₀.₂₃ on Si", "family": "amorphous insulators on silicon, germanium and other cubic channels", "design": {"channel": "Si", "host": "Nb", "guest": "Hf", "share": 0.1, "nitrogen": 0.1}, "what": "band alignment of amorphous Nb₀.₉Hf₀.₁O₂.₁N₀.₂₃ and Si(001), as the mean of 10 stacks", "method": "A stack is periodic, with two abrupt interfaces on Si(001), and has no native oxide, interlayer, hydrogen or fixed charge. The insulator has just enough extra anions to take the electrons of the faces' cut bonds. The insulator was melted and quenched between the faces by the learned potential PET-MAD, with every mass set to 25 u, under restraints that keep the channel whole, its back bonds free of anions, the anions apart and the film unpolarised. Then r²SCAN relaxed it for up to about eight steps at one k-point, with the channel's inner planes held, and lined up the two sides by the potentials at their atoms. The insulator's edges are medians over 6 cells of the glass alone, which PET-MAD quenched and r²SCAN relaxed. They are from PBE0 with 1/ε∞ of exact exchange, in one snapshot of PET-MAD's zero-point and 300 K vibrations. The channel's edges are HSE06's at r²SCAN's lattice, with the valence edge raised as spin–orbit coupling raises r²SCAN's. The code is our DFT code, but for the channel's lattice and spin–orbit shift and the glass's ε∞, which are VASP's. The optical permittivity is from r²SCAN in VASP.", "check_against_measurements": {"summary": "This method failed its check, against internal photoemission from one group on 12 channels and photoemission from seven groups on silicon. Between channels, a change in the insulator's conduction edge over the channel's valence edge was 0.68 eV off (root mean square), where 0.5 was allowed and predicting no change gives 0.70. A change of insulator was 0.69 eV off for electrons, against 0.64, and 0.87 for holes, against 0.92. Without silica, both were about twice as far off as predicting no change. Against internal photoemission, the conduction edges of insulators other than silica lay 0.5 eV too low on silicon, on average, and 0.5 eV too high on germanium. Barriers for holes were 0.7 eV too high on average, and Al₂O₃'s and HfO₂'s on silicon 0.9 to 2.3 eV too high. Nine of the alloy channels weren't compared, SiGe among them. The channel's gap, which the barrier for electrons subtracts, is unchecked, as are the density, the permittivity and the bonds.", "properties": {}}, "caveats": ["The potential feels no long-range field, and it sets where the ions near the interface end up, and so the interface's dipole. Melting eight pairs again in r²SCAN moved their mean barriers by up to 0.7 eV, and the standard errors leave that out.", "A stack has a gap if r²SCAN gives it over 0.3 eV at its one k-point. The others are averaged in, and the mean is unsound if they are the majority.", "By our own rule, a cell is partly crystallised if its cations' strongest Bragg peak is over half a perfect crystal's. Glassy ones have 0.15 to 0.4 of it, and some lie between.", "The hybrid's gaps of these glasses can miss those of real films by about 2 eV either way. Silica's is 9.9 eV against a measured 8.9 (Afanas'ev and Stesmans, 2000)."], "percent_of_stacks_with_a_gap": 10.0, "channel_gap_ev": 1.117, "values": {"electron_barrier_ev": null, "hole_barrier_ev": null, "insulator_gap_ev": 4.479}, "standard_errors_of_sampling": {"electron_barrier_ev": 0.097, "hole_barrier_ev": 0.126, "insulator_gap_ev": 0.163}, "standard_deviation_between_stacks_ev": 0.226, "with_the_glass_edges_from": {"r2scan": {"electron_barrier_ev": null, "hole_barrier_ev": null}, "hse06": {"electron_barrier_ev": null, "hole_barrier_ev": null}, "dielectric_dependent_pbe0_at_rest": {"electron_barrier_ev": null, "hole_barrier_ev": null}}, "partly_crystallised_but_counted_with_the_rest": {"stacks": "0 of 10", "cells_of_the_glass": "0 of 6"}, "definitions": "The barrier for holes is the channel's valence edge less the insulator's, and that for electrons is the insulator's conduction edge less the channel's. By our own rule, the glass's valence edge passes over one filled level for every 20 anions, which in oxides usually puts it 0.2 to 0.7 eV under the highest, and with nitrogen can put it further. Its conduction edge passes over up to as many empty levels that are spread over fewer than ten atoms.", "notes_on_the_results": {"why_null": "Most of this design's stacks have no gap, so charge can cross their interfaces and pin the line-up. The mean barriers are left null, as are those of each stack with no gap."}, "run_times": ["r²SCAN and HSE06 on the channel's crystal in our DFT code (8 atoms): 26 s on 16 vCPUs (Intel Xeon).", "melt, quench and vibrations of the glass with PET-MAD, 6 runs (100 atoms): 1,738 to 2,160 s each on 4 vCPUs (AMD EPYC).", "r²SCAN relaxation of the glass in our DFT code, 6 runs (100 atoms): 207 to 495 s each on 16 vCPUs (AMD EPYC, Intel Xeon).", "levels of the glass in our DFT code, once with HSE06 and twice with dielectric-dependent PBE0, 6 runs (100 atoms): 319 to 639 s each on 16 vCPUs (AMD EPYC, Intel Xeon).", "melt and quench of the insulator on the channel with PET-MAD, 10 runs (210 atoms): 904 to 1,670 s each on 16 vCPUs (AMD EPYC).", "r²SCAN relaxation of the stack in our DFT code, 10 runs (210 atoms): 156 to 419 s each on 16 vCPUs (AMD EPYC, Intel Xeon)."]}